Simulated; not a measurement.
{"material": "amorphous As₄₈Se₅₂", "family": "infrared chalcogenide glasses", "design": {"base": "Se", "second": "As", "second_percent": 48, "third": null, "third_percent": 0, "fourth": null, "fourth_percent": 0}, "nominal_atomic_percent": {"As": 48.0, "Se": 52.0}, "method": "One cell of this glass, which learned potentials quenched from the melt and DFT then relaxed. One cell's values scatter about the glass's. The melts were cooled under a load, which was chosen to bring six trial glasses near their measured densities. So fast a quench leaves more disorder than a real glass has, and the composition may really crystallise or unmix. VASP then calculated the cells in r²SCAN+rVV10 at one k-point, without spin. A cell counts as relaxed if no force is over 0.15 eV/Å. A learned potential proposes how the ions follow a strain or a field, and directions in which it slides are pinned. That can leave one cell's modulus a fifth too high. The moduli are Voigt's averages, an upper bound. Neighbours are counted within 0.4 Å of the sum of their covalent radii but not across four-membered rings, and their means are over the atoms. The mean bond length averages each kind of bond's median. The formation energy is from the elements' crystals and molecules, whose runs had their own cutoff and k-meshes, with no correction. The electrons' responses are plain r²SCAN's. The spectrum is of independent electrons on a finer mesh, with the empty bands raised by HSE06's shift. Tauc's line is fitted where α is 100,000 to 400,000 per cm. The index is at 1550 nm, from that spectrum alone. The index leaves out the defects' absorption, below the Tauc gap or under 0.25 eV in r²SCAN. A nearly gapless cell's index can be a fifth from the others'.", "check_against_measurements": {"summary": "Against measurements on chalcogenide films and glasses, this method's mean error, and its root-mean-square error in a change, were: density 3% low and 4% (32 cases, and 1 with no value); Young's modulus 14% low and 20% (32 cases); index 7% high and 11% (18 cases); dielectric constant κ 4% high and 24% (8 cases, and 2 with no value); Tauc gap 22% low and 29% (27 cases). Over amorphous materials of all sorts, they were 1% high and 2% for 50 bond lengths, and 1% high and 13% for 53 coordination numbers. Between like materials the Tauc gap did no better than predicting no change. There were too few cases to judge dielectric constant κ. No formation energy or thermal conductivity was compared.", "properties": {"density": {"bar": "met", "least_change_taken_as_resolved": "10%"}, "Young's modulus": {"bar": "missed, with an error in a change of 20%, against a bar of 13% and 44% for predicting no change", "least_change_taken_as_resolved": "22%"}, "refractive index": {"bar": "missed, with an error in a change of 11%, against a bar of 3.5% and 22% for predicting no change", "least_change_taken_as_resolved": "13%"}, "mean bond length": {"bar": "missed, with an error in a change of 2.7% among films, against a bar of 2% and 22% for predicting no change", "least_change_taken_as_resolved": "4%"}, "mean coordination number": {"bar": "missed, with an error in a change of 13% (15% among films), against a bar of 10% and 69% for predicting no change", "least_change_taken_as_resolved": "17%"}}, "failed": {"Tauc gap, between like materials": "an error in a change of 29%, against a bar of 9% and 24% for predicting no change"}}, "atoms_in_the_cell": {"As": 48, "Se": 52}, "density_g_per_cm3": 4.547, "youngs_modulus_gpa": 18.195, "mean_coordination": 2.48, "mean_bond_length_angstrom": 2.443, "formation_energy_ev_per_atom": -0.008, "refractive_index": 3.086, "tauc_gap_ev": 1.278, "bulk_modulus_gpa": 15.805, "shear_modulus_gpa": 6.954, "hse06_gap_between_levels_at_gamma_ev": 1.401, "failures": ["It gave no response to a field. The electrons didn't reach self-consistency."], "structure_from_the_learned_potential": {"cubic_cell_side_angstrom": 14.153, "positions_angstrom": {"As": [[12.026, 13.469, 1.47], [4.866, 7.84, 10.455], [1.254, 8.093, 10.051], [13.559, 6.745, 7.373], [2.893, 11.719, 3.839], [4.752, 13.882, 13.372], [11.364, 7.123, 3.886], [8.023, 8.015, 5.372], [3.528, 2.332, 5.171], [7.028, 13.689, 0.371], [9.46, 1.458, 2.92], [8.584, 3.673, 2.137], [3.251, 8.313, 8.654], [12.189, 8.677, 6.723], [0.754, 1.903, 3.409], [0.237, 13.967, 0.764], [8.344, 0.101, 6.292], [12.38, 9.579, 9.019], [10.847, 4.244, 7.785], [11.412, 13.774, 13.217], [7.637, 10.157, 2.008], [11.375, 7.889, 12.63], [9.231, 4.953, 11.022], [11.202, 7.634, 10.134], [12.989, 10.652, 0.172], [4.561, 0.589, 8.543], [2.899, 4.723, 10.82], [13.562, 13.595, 7.469], [5.451, 2.552, 1.361], [0.007, 5.31, 2.799], [11.237, 0.353, 7.638], [5.89, 13.007, 11.377], [3.082, 1.247, 10.47], [13.738, 10.404, 5.252], [3.087, 6.197, 7.352], [7.394, 6.448, 8.172], [12.386, 5.591, 12.632], [3.102, 9.883, 2.145], [8.035, 7.165, 0.133], [11.034, 13.064, 9.703], [1.558, 6.648, 1.369], [7.566, 2.844, 8.657], [2.965, 10.16, 5.836], [10.221, 10.423, 4.426], [6.186, 11.917, 5.152], [3.381, 11.265, 10.128], [3.482, 5.47, 2.499], [5.493, 6.921, 2.416]], "Se": [[0.455, 3.361, 1.498], [11.732, 2.284, 8.994], [8.04, 13.025, 12.438], [7.685, 3.089, 11.051], [13.531, 0.771, 12.863], [10.96, 2.444, 4.517], [8.888, 9.452, 0.078], [11.771, 11.517, 12.449], [7.924, 0.477, 8.663], [13.405, 12.872, 9.755], [5.948, 11.678, 1.187], [5.189, 10.725, 11.644], [11.849, 11.985, 5.321], [11.964, 5.867, 1.901], [11.704, 9.303, 2.896], [0.966, 11.785, 0.024], [8.989, 6.787, 3.53], [1.313, 7.035, 5.921], [1.589, 10.141, 11.261], [3.071, 1.177, 3.133], [9.128, 11.897, 2.828], [1.115, 8.629, 2.667], [10.321, 10.831, 8.948], [6.374, 6.337, 5.975], [8.107, 11.854, 6.652], [5.67, 7.715, 0.169], [8.143, 6.98, 11.885], [4.037, 4.307, 0.49], [5.148, 2.895, 8.223], [2.014, 6.668, 11.888], [4.744, 11.332, 6.994], [5.122, 5.46, 10.252], [10.491, 4.115, 12.856], [1.772, 4.674, 8.685], [12.563, 4.845, 6.191], [9.381, 3.241, 6.129], [1.071, 10.911, 7.131], [6.13, 0.188, 5.154], [11.443, 1.659, 1.568], [0.668, 12.415, 3.826], [2.682, 0.513, 6.9], [0.7, 1.472, 7.823], [13.617, 8.607, 13.222], [6.719, 8.538, 9.06], [7.515, 2.985, 0.097], [2.351, 13.259, 11.193], [4.721, 8.845, 3.626], [4.807, 1.832, 12.177], [6.471, 3.522, 3.351], [1.498, 3.551, 5.073], [9.467, 7.463, 7.265], [12.753, 5.772, 10.228]]}}, "structure_relaxed_by_dft": {"cubic_cell_side_angstrom": 14.116, "positions_angstrom": {"As": [[12.109, 13.311, 1.572], [4.87, 7.883, 10.403], [1.207, 8.041, 10.004], [13.56, 6.798, 7.401], [2.866, 11.726, 3.758], [4.691, 13.836, 13.338], [11.439, 7.043, 3.844], [8.013, 7.827, 5.226], [3.47, 2.332, 5.23], [7.011, 13.695, 0.305], [9.561, 1.408, 3.029], [8.727, 3.601, 2.088], [3.208, 8.382, 8.637], [12.122, 8.68, 6.675], [0.813, 1.758, 3.272], [0.347, 13.837, 0.861], [8.267, 0.13, 6.205], [12.296, 9.614, 9.002], [10.85, 4.276, 7.862], [11.427, 13.667, 13.288], [7.601, 10.218, 1.961], [11.308, 7.902, 12.616], [9.243, 4.834, 11.034], [11.078, 7.66, 10.078], [13.045, 10.584, 0.159], [4.411, 0.544, 8.717], [2.991, 4.726, 10.696], [13.507, 13.62, 7.362], [5.556, 2.535, 1.542], [0.132, 5.263, 2.677], [11.188, 0.427, 7.593], [5.836, 13.029, 11.288], [2.869, 1.276, 10.553], [13.596, 10.26, 5.252], [3.133, 6.283, 7.303], [7.437, 6.444, 8.208], [12.345, 5.605, 12.648], [3.07, 9.848, 2.086], [7.87, 7.182, 0.09], [10.974, 13.075, 9.675], [1.7, 6.647, 1.318], [7.522, 2.799, 8.705], [2.888, 10.125, 5.761], [10.13, 10.411, 4.342], [6.041, 11.935, 5.108], [3.165, 11.399, 10.093], [3.563, 5.504, 2.623], [5.522, 6.994, 2.384]], "Se": [[0.574, 3.313, 1.392], [11.771, 2.291, 9.005], [7.991, 12.985, 12.315], [7.684, 3.001, 11.104], [13.526, 0.68, 12.899], [10.98, 2.575, 4.578], [8.733, 9.463, 14.076], [11.773, 11.432, 12.414], [7.854, 0.433, 8.598], [13.343, 12.748, 9.606], [5.877, 11.705, 1.163], [5.077, 10.739, 11.438], [11.775, 11.943, 5.301], [12.062, 5.843, 1.797], [11.567, 9.234, 2.792], [1.088, 11.675, 0.026], [9.128, 6.452, 3.554], [1.292, 7.018, 5.869], [1.45, 10.106, 11.214], [3.18, 1.125, 3.188], [9.152, 11.943, 2.688], [1.128, 8.555, 2.674], [10.213, 10.831, 8.954], [6.404, 6.177, 6.015], [8.0, 11.833, 6.549], [5.518, 7.738, 0.106], [8.218, 6.944, 11.818], [4.152, 4.297, 0.642], [5.075, 2.826, 8.38], [2.075, 6.621, 11.824], [4.621, 11.356, 6.952], [5.184, 5.509, 10.073], [10.496, 4.084, 12.918], [1.788, 4.728, 8.583], [12.573, 4.861, 6.281], [9.367, 3.313, 6.192], [0.997, 10.857, 7.069], [6.086, 0.257, 5.084], [11.562, 1.572, 1.7], [0.661, 12.45, 3.739], [2.616, 0.468, 6.936], [0.697, 1.501, 7.89], [13.608, 8.5, 13.199], [6.686, 8.58, 8.959], [7.529, 2.902, 0.12], [2.22, 13.264, 11.41], [4.752, 8.922, 3.584], [4.619, 1.868, 12.198], [6.668, 3.643, 3.415], [1.371, 3.408, 5.03], [9.413, 7.501, 7.193], [12.626, 5.781, 10.215]]}}, "run_times": ["melt and quench on a learned NEP in LAMMPS, and an anneal on PET-MAD-S 1.6, 6 runs (100 atoms): 719 to 1,004 s each on 4 vCPUs (AMD EPYC, Intel Xeon).", "r²SCAN+rVV10 relaxation in VASP, 6 runs (100 atoms): 403 to 862 s each on 16 vCPUs (AMD EPYC).", "r²SCAN response to a field in VASP, with no result, 2 runs: 80 to 6,891 s each on 16 vCPUs (AMD EPYC).", "r²SCAN+rVV10 elastic constants in VASP, 6 runs (100 atoms): 689 to 998 s each on 16 vCPUs (AMD EPYC, Intel Xeon).", "HSE06 levels in VASP, 4 runs (100 atoms): 135 to 258 s each on 16 vCPUs (AMD EPYC).", "r²SCAN optical spectrum in VASP, 4 runs (100 atoms): 342 to 683 s each on 16 vCPUs (AMD EPYC, Intel Xeon).", "r²SCAN response to a field in VASP, 2 runs (100 atoms): 1,816 to 3,059 s each on 16 vCPUs (AMD EPYC).", "r²SCAN+rVV10 force constants in VASP, 2 runs (100 atoms): 503 to 516 s each on 16 vCPUs (AMD EPYC, Intel Xeon)."]}